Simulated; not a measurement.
{"formula": "C20H20Cl2N2O4", "space_group": "P-1", "property": "orbital make-up of the electronic states", "method": {"name": "r²SCAN+rVV10, with Löwdin's projections of the states", "program": "our DFT code", "known_error": "In our tests on 61 crystals, our DFT code and VASP agreed within 0.05 eV on a centre and 1 point on a share nine times in ten, but another choice of orbitals often changes a share by 10 to 60% of itself, and typically moves a centre by 0.1 eV, or by 0.3 for an early metal's d and 0.7 for a metal's p."}, "notes": ["Our DFT code projects the states on free atoms' orbitals, made orthogonal by Löwdin's method, and our own script averages over energy, so counts and shares are approximate.", "A shell's centre is the mean energy of the middle 80% of its filled states, over all its element's atoms, and its marks are the means around their 10% and 90% points. Its count includes its share of the bonds, so a formally empty shell has one too.", "Energies are from the valence-band top, and states are counted down to −12 eV. A shell may have gaps between its marks, so its centre is a mean and needn't be a level. Weight in a distant band can pull a mark far out, and the centre too.", "The shares of the highest filled and the lowest empty state are means over any states that are degenerate with them. Those within 0.3 eV can differ, since a flatter band nearby can outweigh that state.", "The rest of the states lies in shells that aren't named, such as most elements' outer s, or in no orbital, as between the atoms."], "caution": "Some of these results are doubtful; see the notes after them.", "structure": {"cell": {"a": 7.494, "b": 8.156, "c": 8.354, "alpha": 66.09, "beta": 80.16, "gamma": 87.01}, "sites": [["C", "2i", 0.0193, 0.2424, 0.0099], ["C", "2i", 0.0764, 0.2613, 0.8228], ["C", "2i", 0.0741, 0.7999, 0.6405], ["C", "2i", 0.1455, 0.2736, 0.1004], ["C", "2i", 0.1563, 0.8089, 0.8995], ["C", "2i", 0.2047, 0.8305, 0.7233], ["C", "2i", 0.3357, 0.3319, 0.0176], ["C", "2i", 0.3788, 0.5411, 0.3701], ["C", "2i", 0.4237, 0.3463, 0.4861], ["C", "2i", 0.4555, 0.6812, 0.396], ["H", "2i", 0.0335, 0.7795, 0.2236], ["H", "2i", 0.0979, 0.8151, 0.5037], ["H", "2i", 0.1132, 0.4007, 0.7339], ["H", "2i", 0.1956, 0.1813, 0.8113], ["H", "2i", 0.194, 0.2682, 0.338], ["H", "2i", 0.2557, 0.8315, 0.9691], ["H", "2i", 0.3381, 0.4634, 0.907], ["H", "2i", 0.3396, 0.8748, 0.6503], ["H", "2i", 0.4021, 0.2398, 0.9619], ["H", "2i", 0.4121, 0.3418, 0.1129], ["O", "2i", 0.2797, 0.561, 0.2597], ["O", "2i", 0.347, 0.2246, 0.4664], ["N", "2i", 0.0942, 0.2503, 0.2703], ["Cl", "2i", 0.4093, 0.9015, 0.2602]], "relaxed_in": "r²SCAN+rVV10", "starting_structure": "a measured one from the Crystallography Open Database"}, "values": {"filled_shells": {"C 2p": {"electrons_per_atom": 2.6, "centre_eV": -5.72, "lower_mark_eV": -9.4, "upper_mark_eV": -2.2}, "H 1s": {"electrons_per_atom": 0.6, "centre_eV": -6.11, "lower_mark_eV": -9.9, "upper_mark_eV": -3.9}, "O 2p": {"electrons_per_atom": 4.6, "centre_eV": -3.65, "lower_mark_eV": -7.1, "upper_mark_eV": -0.9}, "N 2p": {"electrons_per_atom": 3.2, "centre_eV": -7.05, "lower_mark_eV": -10.9, "upper_mark_eV": -3.2}, "Cl 3p": {"electrons_per_atom": 5.1, "centre_eV": -3.77, "lower_mark_eV": -6.8, "upper_mark_eV": -2.0}}, "shares_within_0.3_eV_of_the_valence_band_top_percent": {"C 2p": 54, "O 2p": 27, "Cl 3p": 17, "the rest": 2}, "shares_within_0.3_eV_of_the_conduction_band_bottom_percent": {"C 2p": 51, "O 2p": 46, "H 1s": 1, "the rest": 3}, "shares_of_the_highest_filled_state_percent": {"C 2p": 53, "O 2p": 27, "Cl 3p": 18, "the rest": 1}, "shares_of_the_lowest_empty_state_percent": {"C 2p": 51, "O 2p": 45, "H 1s": 1, "the rest": 3}}, "ground_state": {"method": "r²SCAN+rVV10", "program": "our DFT code", "energy_above_hull_meV_per_atom": 246, "magnetic_order": "none"}, "notes_on_the_results": {"notes": ["What a shell has below the lowest energy that is counted, as in the 2s bands of N, O and F, is left out, so its count can be short. That limit may run through a band here, so the marks and centres of N 2p may depend on it.", "The remaining notes are on the crystal's structure and ground state.", "In our tests on crystals of molecules, so narrow a gap in r²SCAN+rVV10 was typically 25 to 40% narrower than HSE06's, which may itself be too narrow."]}, "run_times": {"this_property": ["Our DFT code, r²SCAN+rVV10 single point with density of states (48 atoms, 4×4×4 k-mesh, 8×8×8 k-mesh for the density of states): 2.1 min on 16 vCPUs (AMD EPYC)."]}}